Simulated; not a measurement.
{"formula": "CuGaO2", "space_group": "R-3m", "property": "relaxed structure and ground state", "method": {"name": "rVV10", "program": "VASP 6.6.1", "in_general": "The crystal is relaxed with density functional theory in VASP, a plane-wave PAW code, using rVV10, a nonlocal van der Waals functional, with spin. DFT starts from a learned potential's guess (PET-MAD or PET-OMat) where that lies near the starting structure, and from the starting structure too where the guess goes far. A few collinear magnetic orders are tried wherever a moment survives, and the relaxation keeps the starting symmetry unless such an order lowers it. All this is at 0 K, for perfectly ordered crystals, without zero-point energy, spin–orbit coupling or a Hubbard U. VASP gives the energies, forces and stresses, and our own optimiser moves the atoms and the cell, with the stress corrected for the finite cutoff."}, "values": {"volume_Å3_per_atom": 11.55, "density_g_per_cm3": 5.94, "formation_energy_eV_per_atom": -1.437, "band_gap_eV": 0.66, "least_direct_gap_eV": 1.34, "magnetic_order": "none"}, "structure": {"cell": {"a": 3.034, "c": 17.394}, "sites": [["Cu", "3a", 0, 0, 0], ["Ga", "3b", 0, 0, 0.5], ["O", "6c", 0, 0, 0.1078]], "relaxed_in": "rVV10", "starting_structure": "a calculated one from the Materials Project", "before_relaxation": {"space_group": "R-3m", "cell": {"a": 2.971, "c": 17.187}, "sites": [["Cu", "3a", 0, 0, 0], ["Ga", "3b", 0, 0, 0.5], ["O", "6c", 0, 0, 0.1078]]}}, "notes_on_the_results": {"notes": ["Relaxed CuGaO₂: space group R-3m, 4 atoms in the primitive cell, 11.55 Å³ per atom, 5.94 g/cm³", "Neighbours: Cu has 2 O at 1.88 Å (180° apart). Ga has 6 O at 2.03 Å [GaO₆ octahedron, angles 83 to 97°]. O has 1 Cu at 1.88 Å and 3 Ga at 2.03 Å. The shortest Cu–Cu distance is 3.03 Å, Ga–Ga 3.03 Å and Cu–Ga 3.39 Å.", "Formation energy: −1.437 eV per atom, from fcc Cu (space group Fm-3m), α-Ga (space group Cmce) and O₂ molecules.", "Magnetism: no moments. No lower state came from starting with parallel or opposed spins.", "Band gap (rVV10): 0.66 eV, indirect, from the zone-boundary point k = (0, 0.5, 1) to Γ. The least direct gap is 1.34 eV, at Γ. Here k is in the reciprocal axes of the conventional cell."]}, "run_times": {"this_calculation": ["The learned potential PET-MAD, first guess at the structure, which DFT may not use (4 atoms): 10 s on 4 vCPUs (AMD EPYC).", "VASP, rVV10 single point, 4 runs: from 10 s (4 atoms, 256 k-points, light settings) to 39 s (8 atoms, 128 k-points, spin-polarised, light settings) on 16 vCPUs, summing to 92 s.", "The learned potential PET-OMat, finite-difference Hessian to precondition DFT's relaxation (4 atoms): 10 s on 4 vCPUs (AMD EPYC).", "VASP, rVV10 relaxation (4 atoms, 256 k-points, 3 steps): 60 s on 16 vCPUs (Intel Xeon).", "VASP, rVV10 single point with band energies (4 atoms, 400 k-points, bands at 281 k-points): 33 s on 16 vCPUs (AMD EPYC).", "Together these used 51 vCPU-minutes."]}}